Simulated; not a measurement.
{"subject": "Diffusion of one Pt adatom on bare β-Mo₂N(001)", "series": ["Adatoms on bare β-Mo₂N(001), in which the adatom changes", "Pt adatoms on bare faces of compounds and semiconductors, in which the substrate changes"], "substrate": "The cell has Mo₆₄N₃₂ and one adatom, in 12.01 × 12.01 Å at 90°, and is 21.9 Å high. The slab was cut from the bulk crystal, with 4 atomic layers. The lowest 2 are held at the bulk's places. The best arrangements from annealing with the learned potential PET-MAD-S were at most 0.01 eV lower in DFT. Its lattice constants are r²SCAN+rVV10's. In r²SCAN+rVV10 this slab is slightly lower with weak magnetic moments, which may be an artefact of the functional. The clean slab was relaxed in each semilocal method, also from one random shake, which found nothing lower by over 0.02 eV.", "method": {"rev-vdW-DF2": "Plane-wave PAW in the DFT code, with a cutoff of 510 eV (the middle of a smooth one), 3 × 3 k-points centred on Γ, Gaussian smearing of 0.15 eV extrapolated to zero, and a dipole correction. Sites and saddles were run without spin, unless a test of each found a lower magnetic state. Each site and saddle is converged to 0.03 eV/Å on DFT's own forces, and each saddle's DFT curvature along its path is negative or nearly zero, unless a doubt says otherwise. Forces had an SCF tolerance of 1e-6 eV an atom, which is looser than the default. Each energy had the default, and the program's search for lower electronic states. In a magnetic slab that search keeps the order of the slab's moments.", "r²SCAN+rVV10": "Converged in the same way in the same cell, with a cutoff of 570 eV. Its points began at rev-vdW-DF2's, and it had no search of its own for other sites or paths.", "RPBE": "Converged in the same way in the same cell, with a cutoff of 510 eV. rev-vdW-DF2's points didn't give its barriers, so it had a search of its own, from those paths.", "search": "The learned potential PET-MAD-S v1.6.0 and then PET-OMAD-S v1.0.0, corrected to this case's 32 rev-vdW-DF2 points, proposed the structures. From 9 unlike places it found 1 site and traced 2 paths between sites. Exchange with the surface's atoms isn't covered. Every energy here is DFT's, but which sites a saddle joins, and the stability of each point in other directions, rest on that corrected potential.", "left_out": "The energies have no zero-point or thermal part, and no spin–orbit coupling. The cell is neutral, and the surface has no defects but those named."}, "known_errors": ["Against 87 measured barriers on flat faces, mostly of metals, r²SCAN+rVV10's median error is 26% (0.08 eV), more often too high than too low, which misses our mark of 20%. Between cases that share an adatom or a substrate and differ by over 0.1 eV, it has the right order in 169 of 186 pairs, with a mean error of 47% of the mean difference. The measurements have errors too, and those of different laboratories sometimes differ severalfold. Only 9 of them aren't on metals (Ge(001), Si(001), TiO2(110), graphene), and there the median error is 31% (0.09 eV), or 26% in PBEsol.", "Against 26 measured adsorption energies of metal atoms, nearly all on metals, r²SCAN+rVV10's median error is 26% (0.53 eV; always guessing the measured median gives 15%), and it binds too strongly in 21. That misses our mark of 10%.", "A harder search from other starts, begun on another potential, was made for 19 random cases of this sort (4 slower ones, on the less symmetric faces above all, had not ended, and may do worse). It changed 1 of 18 barriers by over 0.03 eV (+0.12 eV), and 3 more had a value in only one of the searches. Rearranged structures are only met by chance, and it met one over 0.1 eV below the usual search's lowest in 4 of those cases. In one its lowest site was 0.1 eV (3%) lower.", "Thicker or wider slabs of this sort weren't tried with an adatom."], "meanings": "An adsorption energy is from the clean slab and the free atom, and is negative where the atom binds. A barrier for hopping is the highest saddle on the lowest route that was found from the adatom's lowest site to a copy of it, less that site's energy. A structure counts as rearranged, and not as a site, if an atom of the slab has left its place, or if the adatom lies over 2 Å below where it would touch the slab from above (by covalent radii).", "doubts": ["Some of these results are doubtful; see the notes after them."], "energies_eV": {"barrier for hopping, in the easiest direction": {"rev-vdW-DF2": 1.717, "r²SCAN+rVV10": 1.67, "RPBE": 1.591}, "barrier for hopping, in any other direction": {"rev-vdW-DF2": 1.75, "r²SCAN+rVV10": 1.722, "RPBE": 1.603}, "adsorption energy": {"rev-vdW-DF2": -6.109, "r²SCAN+rVV10": -6.126, "RPBE": -5.13}}, "agreement_between_methods": ["The barrier for hopping spans 0.126 eV among these 3 methods, or 8% of their mean size.", "The adsorption energy spans 0.996 eV among these 3 methods, or 17% of their mean size.", "They agree on the sign of each energy that more than one of them gives."], "rates_per_second": {"about": "At 25, 100, 250 and 400 °C, for crossing one copy of that saddle from the site that its barrier counts from, by transition-state theory with no tunnelling or recrossing. Every method takes rev-vdW-DF2's prefactors, which treat the adatom alone, on a held slab, as a quantum harmonic oscillator. The prefactors haven't been checked against measurements, and an error of 0.1 eV in a barrier changes a rate 49-fold at 25 °C and 5.6-fold at 400 °C.", "hopping, in the easiest direction": {"prefactor": "3.2e12, 3.2e12, 3.2e12, 3.2e12 (from vibrations of 1.8, 2.3 and 3.5 THz at the site, and 1.1 and 4.2 THz across the saddle)", "rev-vdW-DF2": "3.0e-17, 2.1e-11, 9.2e-5, 4.5e-1", "r²SCAN+rVV10": "1.9e-16, 8.9e-11, 2.6e-4, 1.0e0", "RPBE": "4.1e-15, 1.0e-9, 1.5e-3, 3.9e0", "fastest_over_slowest": "1.3e2, 50, 16, 8.8"}, "hopping, in any other direction": {"prefactor": "3.8e12, 3.8e12, 3.8e12, 3.8e12 (from vibrations of 1.8, 2.3 and 3.5 THz at the site, and 0.9 and 4.2 THz across the saddle)", "rev-vdW-DF2": "9.9e-18, 8.7e-12, 5.2e-5, 3.0e-1", "r²SCAN+rVV10": "2.9e-17, 2.1e-11, 9.7e-5, 4.8e-1", "RPBE": "3.0e-15, 8.5e-10, 1.4e-3, 3.8e0", "fastest_over_slowest": "3.1e2, 97, 26, 13"}}, "routes_in_rev-vdW-DF2": {"barrier for hopping, in the easiest direction": "On the corrected potential the route has 1 move, of 4.2 Å, and advances by (-3.0, 3.0) Å.", "barrier for hopping, in any other direction": "On the corrected potential the route has 1 move, of 4.2 Å, and advances by (3.0, 3.0) Å."}, "sites_and_saddles_in_rev-vdW-DF2": {"lowest site": {"nearest_neighbours_A": "2 Mo at 2.70, 2 Mo at 2.75", "height_over_the_clean_slab's_outermost_atom_A": 1.48, "most_displaced_atom_of_the_slab": "Mo, by 0.08 Å", "adatom's_Bader_charge_e": -0.72, "adatom's_Hirshfeld_moment_muB": 0.0, "change_in_the_work_function_eV": 0.14, "atoms_around_the_adatom_A": "Pt 0.00 0.00 0.00; Mo -1.46 1.46 -1.74; Mo 1.46 -1.46 -1.74; Mo 1.46 1.46 -1.81; Mo -1.46 -1.46 -1.81; N 0.00 3.04 -1.51; N 3.04 0.00 -1.52; N 0.00 -3.04 -1.51; N -3.04 0.00 -1.52; Mo 0.00 0.00 -3.58"}, "saddle of the hop in the easiest direction": {"energy_over_the_lowest_site_eV": 1.717, "nearest_neighbours_A": "1 Mo at 2.39", "height_over_the_clean_slab's_outermost_atom_A": 1.9, "most_displaced_atom_of_the_slab": "N, by 0.41 Å", "adatom's_Bader_charge_e": -0.6, "adatom's_Hirshfeld_moment_muB": 0.0, "change_in_the_work_function_eV": 0.25, "adatom's_rough_share_of_the_motion_along_the_path": 0.95, "atoms_around_the_adatom_A": "Pt 0.00 0.00 0.00; Mo -0.81 -0.81 -2.09; N 0.81 0.82 -2.30; Mo 2.20 -0.70 -2.26; Mo -0.71 2.20 -2.27; N -2.27 -2.27 -1.90; Mo 2.34 2.35 -2.20"}, "saddle of the hop in another direction": {"energy_over_the_lowest_site_eV": 1.75, "nearest_neighbours_A": "1 Mo at 2.38", "height_over_the_clean_slab's_outermost_atom_A": 1.89, "most_displaced_atom_of_the_slab": "N, by 0.34 Å", "adatom's_Bader_charge_e": -0.59, "adatom's_Hirshfeld_moment_muB": 0.0, "change_in_the_work_function_eV": 0.26, "adatom's_rough_share_of_the_motion_along_the_path": 0.97, "atoms_around_the_adatom_A": "Pt 0.00 0.00 0.00; Mo -0.55 0.55 -2.25; N 1.01 -1.01 -2.22; Mo 2.43 0.59 -2.15; Mo -0.59 -2.43 -2.15; N -2.08 2.08 -1.95; Mo 2.47 -2.47 -2.30"}}, "in_the_other_searches": {"RPBE": {"lowest site": {"nearest_neighbours_A": "2 Mo at 2.73, 2 Mo at 2.77", "size_of_the_adatom's_moment_muB": 0.0}, "saddle of the easiest hop": {"nearest_neighbours_A": "1 Mo at 2.39", "size_of_the_adatom's_moment_muB": 0.0}}}, "clean_surface": {"work_function_eV": {"rev-vdW-DF2": 4.14, "r²SCAN+rVV10": 3.77, "RPBE": 3.64}, "top_layer's_d_band_centre_from_the_Fermi_level_eV": {"rev-vdW-DF2": {"Mo": -0.27}}, "largest_Hirshfeld_moment_of_an_atom_muB": {"rev-vdW-DF2": 0.0, "r²SCAN+rVV10": 0.51, "RPBE": 0.0}}, "free_atom": {"moment_muB": {"rev-vdW-DF2": 2.0, "r²SCAN+rVV10": 2.0, "RPBE": 2.0}, "has_fractional_occupations_in": ["rev-vdW-DF2"]}, "notes_on_the_results": {"doubts": ["The clean slab is magnetic in r²SCAN+rVV10 (up to 0.51 μB on an atom), but not in rev-vdW-DF2 and RPBE. That magnetism may be an error of the functional, which its values then carry."]}, "run_times": ["r²SCAN+rVV10 relaxation of a clean slab (96 atoms): 3,805 s on 16 vCPUs (AMD EPYC).", "rev-vdW-DF2 relaxation of a clean slab, 2 runs (96 atoms): 217 to 707 s each on 16 vCPUs (AMD EPYC).", "search for sites and paths on the learned potential PET-MAD-S v1.6.0 (97 atoms): 138 s on 8 vCPUs (AMD EPYC).", "rev-vdW-DF2 single points that steer the search in the DFT code, 7 runs (97 atoms): 109 to 679 s each on 16 vCPUs (AMD EPYC, AMD EPYC 9755, Intel Xeon, Intel Xeon 6975P-C).", "search for sites and paths on the learned potential PET-OMAD-S v1.0.0, corrected to the DFT points so far, 6 runs (97 atoms): 99 to 332 s each on 8 vCPUs (AMD EPYC).", "rev-vdW-DF2 points that settle a minimum, and its search for lower states, in the DFT code (97 atoms): 544 s on 16 vCPUs (Intel Xeon).", "rev-vdW-DF2 points that settle a saddle, and its search for lower states, in the DFT code, 2 runs (97 atoms): 1,049 to 5,494 s each on 16 vCPUs (Intel Xeon, Intel Xeon 6975P-C).", "rev-vdW-DF2 single point of a clean slab, with the search for lower states, in the DFT code (96 atoms): 525 s on 16 vCPUs (AMD EPYC).", "rev-vdW-DF2 states of a free atom in the DFT code (1 atoms): 52 s on 8 vCPUs (AMD EPYC).", "rev-vdW-DF2 single points for the adatom's vibrations in the DFT code, 3 runs (97 atoms): 419 to 446 s each on 16 vCPUs (AMD EPYC, Intel Xeon 6975P-C).", "r²SCAN+rVV10 single point of a clean slab, with the search for lower states, in the DFT code (96 atoms): 3,986 s on 16 vCPUs (Intel Xeon).", "r²SCAN+rVV10 states of a free atom in the DFT code (1 atoms): 323 s on 8 vCPUs (AMD EPYC).", "r²SCAN+rVV10 points that settle a minimum, and its search for lower states, in the DFT code (97 atoms): 1,936 s on 32 vCPUs (AMD EPYC 9755).", "r²SCAN+rVV10 points that settle a saddle, and its search for lower states, in the DFT code, 2 runs (97 atoms): 1,632 to 7,517 s each on 32 vCPUs (AMD EPYC).", "RPBE relaxation of a clean slab, 2 runs (96 atoms): 234 to 774 s each on 16 vCPUs (AMD EPYC).", "RPBE single point of a clean slab, with the search for lower states, in the DFT code (96 atoms): 645 s on 16 vCPUs (AMD EPYC).", "RPBE states of a free atom in the DFT code (1 atoms): 31 s on 8 vCPUs (AMD EPYC).", "RPBE points that settle a minimum, and its search for lower states, in the DFT code (97 atoms): 786 s on 16 vCPUs (AMD EPYC).", "RPBE points that settle a saddle, and its search for lower states, in the DFT code, 2 runs (97 atoms): 951 to 1,654 s each on 16 vCPUs (AMD EPYC, Intel Xeon).", "RPBE single points that steer the search in the DFT code, 3 runs (97 atoms): 81 to 358 s each on 16 vCPUs (AMD EPYC, Intel Xeon)."]}